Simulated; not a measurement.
{"formula": "NaVO3", "space_group": "Pnma", "property": "Seebeck coefficient against doping and temperature", "of": {"carriers": "holes"}, "method": {"name": "Boltzmann equation at a constant relaxation time, on HSE06's bands with spin–orbit coupling, as our own script fitted them to its levels and r²SCAN's", "program": "The DFT code and BoltzTraP2 26.3.1", "known_error": "In our only tests with gaps over 1 eV in r²SCAN, on three oxides and TiCoSb, whose gaps reach 2.2 eV, it fell short of all 14 measured coefficients, typically by a third. Our checks add no k-points between the lines that a note describes, so a value can occasionally be off by several times what they show, above all where many bands cross near an edge, as in a supercell."}, "notes": ["Each mass is that of one parabolic band with as many holes and the same conductivity or Seebeck coefficient.", "The values without an axis are for grains of all orientations side by side.", "While one sign of carrier conducts, the coefficient depends on how the relaxation time changes with energy, and not on its length. The second set of values has scattering in proportion to the density of states, which in doped crystals missed measurements by more, nearly always falling short, and sometimes had the wrong sign.", "Doping only moves the Fermi level in the static crystal's bands, which is crude at 10²¹ per cm³. Phonon drag and polarons are left out, and whether the crystal can be so doped or so heated isn't calculated.", "The remaining notes are on the crystal's structure and ground state.", "A real form can lie above another if it is made at high pressure or temperature. DFT can also misrank two forms, as r²SCAN puts rutile above anatase, and hcp Co above bcc.", "In a chromate or an alkali metal's vanadate, the gap in r²SCAN can be too wide, as four were by 15 to 23% in our tests."], "caution": "Some of these results are doubtful; see the notes after them.", "structure": {"cell": {"a": 14.3, "b": 3.591, "c": 5.336}, "sites": [["Na", "4c", 0.1722, 0.25, 0.1171], ["V", "4c", 0.4142, 0.25, 0.0749], ["O", "4c", 0.0524, 0.25, 0.4997], ["O", "4c", 0.3152, 0.25, 0.9128], ["O", "4c", 0.3893, 0.25, 0.373]], "relaxed_in": "r²SCAN", "starting_structure": "a measured one from the Crystallography Open Database"}, "values": {"net_doping_per_cm3": [1e+18, 1e+19, 1e+20, 1e+21], "seebeck_coefficient_microvolt_per_K": {"300 K": [810, 611, 413, 219], "600 K": [870, 672, 474, 276], "900 K": [905, 707, 508, 310]}, "seebeck_coefficient_with_scattering_by_density_of_states_microvolt_per_K": {"300 K": [758, 560, 363, 178], "600 K": [855, 657, 459, 264], "900 K": [913, 715, 517, 321]}, "seebeck_coefficient_by_axis_microvolt_per_K": {"a": {"300 K": [null, null, null, null], "600 K": [null, null, null, null], "900 K": [null, null, null, null]}, "b": {"300 K": [804, 605, 407, 212], "600 K": [860, 662, 463, 265], "900 K": [897, 698, 500, 302]}, "c": {"300 K": [845, 647, 449, 259], "600 K": [930, 731, 533, 336], "900 K": [956, 758, 559, 360]}}, "conductivity_over_relaxation_time_1e18_per_ohm_m_s": {"300 K": [0.0047, 0.047, 0.47, 4.4], "600 K": [0.0032, 0.032, 0.32, 3.1], "900 K": [0.0026, 0.026, 0.26, 2.5]}, "conductivity_over_relaxation_time_by_axis_1e18_per_ohm_m_s": {"a": {"300 K": [null, null, null, null], "600 K": [null, null, null, null], "900 K": [null, null, null, null]}, "b": {"300 K": [0.011, 0.11, 1.1, 9.8], "600 K": [0.0068, 0.068, 0.67, 6.5], "900 K": [0.0052, 0.052, 0.52, 5.0]}, "c": {"300 K": [0.00095, 0.0095, 0.095, 0.92], "600 K": [0.00099, 0.0099, 0.099, 0.99], "900 K": [0.001, 0.01, 0.1, 1.0]}}, "fermi_level_below_the_valence_band_top_eV": {"300 K": [-0.19, -0.13, -0.07, 0.0], "600 K": [-0.43, -0.31, -0.19, -0.07], "900 K": [-0.68, -0.5, -0.32, -0.14]}, "conductivity_mass_in_electron_masses": {"300 K": [6.0, 6.0, 6.0, 6.5], "600 K": [8.7, 8.7, 8.8, 9.1], "900 K": [11, 11, 11, 11]}, "seebeck_mass_in_electron_masses": {"300 K": [12, 12, 12, 11], "600 K": [9.3, 9.3, 9.2, 9.0], "900 K": [8.1, 8.1, 8.1, 7.9]}, "highest_power_factor_over_relaxation_time_1e10_W_per_m_K2_s": {"300 K": 21, "600 K": 24, "900 K": 24}, "doping_at_that_power_factor_per_cm3": {"300 K": 1e+21, "600 K": 1e+21, "900 K": 1e+21}, "seebeck_coefficient_at_that_power_factor_microvolt_per_K": {"300 K": 219, "600 K": 276, "900 K": 310}, "gap_of_these_bands_eV": 4.65}, "ground_state": {"method": "r²SCAN", "program": "dft", "energy_above_hull_meV_per_atom": 10, "magnetic_order": "none"}, "notes_on_the_results": {"notes": ["The holes are so heavy that they may hop rather than move in bands, which the calculation assumes.", "The bands are r²SCAN's, corrected by a fit to HSE06's own levels at 38 k-points. Near the edges the fit misses a point that is left out of it by about 6 meV, on average.", "The bands have a gap of 4.65 eV, against a gap of 3.37 eV in r²SCAN with spin–orbit coupling.", "The sums count the calculated bands' states within 1.2 eV of the band edges, with BoltzTraP2's limit on the Fermi function's argument (fd._FD_XMAX) set to 60. For the second set, our script finds the mean squared velocity at each energy in bins of 0.005 meV, on up to eight randomly shifted k-meshes.", "BoltzTraP2 interpolated the bands from 630 k-points that symmetry leaves distinct, and misses further points near the edges by about 1 meV. The crystal's lattice planes lie up to 14.3 Å apart, so each k-point near a band edge was put on a line of 16 across the zone, at right angles to those planes. As a check, the sums were repeated with lines of half as many, and with a Fourier series that is smoother from one line to the next, each time with other random shifts. That changes the given tables of Seebeck coefficients and conductivities by 2% or less, with a coefficient's size taken as at least 86 μV/K and at most 500. Any that it changes by over 5%, or doesn't give, is null, as is an axis's coefficient wherever its conductivity is. So is any mass or power factor that rests on one, or itself changes by over 10%, or whose best doping isn't settled.", "The highest power factor is sought among the dopings of 10¹⁷ to 10²¹ per cm³ that give the coefficient the carriers' own sign, and leave the Fermi level within 0.5 eV of the gap. At 300, 600 and 900 K it is still rising at one of those limits.", "The remaining notes are on the crystal's structure and ground state.", "The crystal lies 10 meV per atom above another structure of this formula, one from the Materials Project in space group C2/c."]}, "run_times": {"this_property": ["r²SCAN+SOC single point with band energies, 5 runs (20 atoms, 40 k-points): from 12 s (bands at 8 k-points) to 53 s (bands at 72 k-points) on 16 vCPUs (Intel Xeon), summing to 2.8 min.", "Gaussian-process model of a hybrid's correction to the bands, 3 runs: 1 to 2 s each on 4 vCPUs (AMD EPYC), summing to 4 s.", "HSE06+SOC single point with band energies, 3 runs (20 atoms, 18 k-points, light settings): from 2.0 min (bands at 9 k-points) to 2.7 min (bands at 12 k-points) on 32 vCPUs (Intel Xeon), summing to 7.0 min.", "r²SCAN+SOC single point with band energies, 6 runs (20 atoms, 40 k-points, bands at 81 k-points): 36 s to 3.1 min each on 16 vCPUs (Intel Xeon), summing to 8.8 min.", "BoltzTraP2, band interpolation and Boltzmann transport, 3 runs (20 atoms, 20 bands): from 28 s (350 irreducible k-points) to 55 s (630 irreducible k-points) on 4 vCPUs (AMD EPYC), summing to 2.0 min.", "Together these used 7.0 vCPU-hours."]}}